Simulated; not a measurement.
{"formula": "Rb2AcUS4", "space_group": "P2/m", "property": "Bader charges", "method": {"name": "r²SCAN+rVV10, with Bader's analysis of the density", "program": "our DFT code", "known_error": "In our tests on over 100 crystals, our DFT code's and VASP's mean charges of an element differed by 0.01 e in the median, and by about 0.3 e at most, in perchlorates, where our DFT code's match a calculation with all the electrons."}, "notes": ["A Bader charge is not an oxidation state: in a salt it's usually smaller, and in an alloy it also counts how the atoms share the space.", "Our own script averages the atoms' charges, and gives any maximum of the density on a bond between two like atoms of a non-metal or metalloid to those atoms.", "The values leave out spin–orbit coupling.", "The remaining notes are on the crystal's structure and ground state.", "A partly filled 5f shell has several states in r²SCAN, and a calculation can end in one that is up to 0.1 eV per atom above the lowest, with another gap and another ranking of the magnetic orders.", "The ground state's moments on uranium are the spins alone, without the orbital moments that spin–orbit coupling brings. The real moments on uranium, and their order, may be quite different, or they may vanish.", "r²SCAN puts the filled 5f levels of uranium too high and the empty ones too low, so the real gap may be much wider than r²SCAN's.", "With spin–orbit coupling a gap in r²SCAN+rVV10 is usually too narrow, so it needn't be nearer the real one than the gap without.", "r²SCAN+rVV10 can choose the wrong magnetic order, or give one to a crystal that really has none."], "caution": "The crystal's structure or ground state is in some doubt; see the notes after the results.", "structure": {"cell": {"a": 7.467, "b": 4.307, "c": 8.02, "beta": 108.08}, "sites": [["Rb", "1a", 0, 0, 0], ["Rb", "1e", 0.5, 0.5, 0], ["Ac", "1f", 0, 0.5, 0.5], ["U", "1g", 0.5, 0, 0.5], ["S", "2m", 0.2475, 0, 0.7055], ["S", "2n", 0.2792, 0.5, 0.3012]], "relaxed_in": "r²SCAN+rVV10", "starting_structure": "a calculated one from the Alexandria database"}, "values": {"mean_charges_e": {"Rb": 0.8, "Ac": 2.03, "U": 1.94, "S": -1.39}, "mean_basin_volumes_Å3": {"Rb": 28.6, "Ac": 25.0, "U": 22.5, "S": 35.1}}, "ground_state": {"method": "r²SCAN+rVV10", "program": "our DFT code", "energy_above_hull_meV_per_atom": 13, "magnetic_order": "ferromagnetic", "kind_of_order_is_decided_in_this_method": false}, "notes_on_the_results": {"notes": ["The remaining notes are on the crystal's structure and ground state.", "The magnetic order is undecided, since the lowest states are too close to rank with confidence.", "The gap depends on the order: in r²SCAN+rVV10 and on the same k-points, another state, with opposed spins and no net moment, has a gap that is 0.07 eV wider."]}, "run_times": {"this_property": ["Our DFT code, r²SCAN+rVV10 single point with Bader charges (8 atoms, 160 k-points, spin-polarised): 3.0 min on 16 vCPUs (Intel Xeon)."]}}